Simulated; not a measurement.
{"formula": "Sb2S3", "space_group": "Pnma", "property": "the optical frequencies, with the atoms that move in each", "method": {"name": "lattice dynamics at Γ, starting from the crystal as relaxed in r²SCAN+rVV10", "program": "our DFT code", "run_in": "r²SCAN+rVV10", "as_run": ["Our DFT code calculated the vibrations at Γ from displacements in r²SCAN+rVV10, for the relaxed crystal."], "in_general": "The harmonic frequencies at the zone centre of the primitive cell are calculated in the ground state's own method and magnetic order, for a metal or an insulator. They leave out the longitudinal shift, anharmonicity and the rest of the zone, so they can't show that a crystal is stable. Against 15 or more crystals' measurements, r²SCAN's and HSE06's highest frequency was typically 2 or 3% off, more if soft. Our DFT code gives the force constants, or VASP the forces on displaced atoms, from which our own scripts take them. The scripts impose the crystal's symmetry and the acoustic sum rule, and find the modes."}, "notes": ["Our DFT code calculated the vibrations at Γ from displacements in r²SCAN+rVV10, for the relaxed crystal."], "values": {"lowest_optical_vibration_at_Γ_in_cm⁻¹": 24, "highest_vibration_at_Γ_without_the_longitudinal_shift_in_cm⁻¹": 344}, "structure": {"cell": {"a": 11.479, "b": 3.842, "c": 11.214}, "sites": [["Sb", "4c", 0.0289, 0.25, 0.1732], ["Sb", "4c", 0.3526, 0.25, 0.965], ["S", "4c", 0.0496, 0.25, 0.6223], ["S", "4c", 0.2046, 0.25, 0.3091], ["S", "4c", 0.376, 0.25, 0.5608]], "relaxed_in": "r²SCAN+rVV10", "starting_structure": "a measured one from the Crystallography Open Database"}, "notes_on_the_results": {"notes": ["Optical vibrations at Γ in cm⁻¹, each with the element that has the largest share of its kinetic energy: 24 (84% Sb), 32 (73% Sb), 38 (98% Sb), 40 (98% Sb), 44 (73% Sb), 47 (86% Sb), 48 (90% Sb), 50 (87% Sb), 52 (88% Sb), 61 (89% Sb), 62 (90% Sb), 64 (72% Sb), 68 (65% Sb), 73 (82% Sb), 76 (75% Sb), 84 (62% Sb), 90 (79% Sb), 105 (85% Sb), 111 (72% S), 116 (85% Sb), 121 (83% S), 121 (85% Sb), 125 (57% S), 127 (81% Sb), 130 (67% S), 158 (95% S), 160 (93% S), 189 (100% S), 190 (96% S), 193 (99% S), 193 (97% S), 202 (95% S), 205 (95% S), 208 (85% S), 208 (100% S), 208 (85% S), 210 (100% S), 225 (89% S), 228 (90% S), 237 (93% S), 238 (93% S), 247 (82% S), 250 (82% S), 257 (86% S), 257 (86% S), 267 (87% S), 272 (88% S), 285 (84% S), 298 (82% S), 302 (90% S), 306 (86% S), 312 (89% S), 315 (86% S), 315 (84% S), 316 (85% S), 331 (79% S), 344 (80% S). In a polar crystal these are the transverse frequencies.", "Each element's frequency in cm⁻¹, if one of its atoms moved in every primitive cell, all in step, with the other atoms held, as a root mean square over sites and directions: Sb 123 and S 227. That leaves out the forces between an atom and its own copies, the nearest 3.8 Å away, so an atom that moved alone could be far faster. The root mean square of all the frequencies at Γ, with the three acoustic ones as zero, is 192 cm⁻¹."]}, "run_times": {"this_calculation": ["Our DFT code, r²SCAN+rVV10 finite-difference Γ-point phonons with their ground state (20 atoms, 32 k-points): 7.3 min on 16 vCPUs (Intel Xeon)."]}}